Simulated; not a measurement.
{"formula": "Bi4GeTe6S", "space_group": "P-3m1", "property": "dielectric response", "method": {"name": "r²SCAN perturbation theory for the field, and r²SCAN+rVV10 finite displacements for the vibrations, at 0 K", "program": "dft", "known_error": "In our tests of r²SCAN on salts of Pb or Bi, without spin–orbit coupling, the static permittivity was typically 17% from the measured one and up to 68% (12 crystals), and the electronic permittivity was typically 26% too low where it was over 10 (6 crystals)."}, "notes": ["The indices and the reflectance, at normal incidence, hold well below the gap and above the vibrations, and the polarisability is by Clausius and Mossotti's relation. A single permittivity is a mean over directions, and the single index and the reflectance follow from the mean electronic permittivity. The principal indices are listed lowest first, and the birefringence is their spread.", "Tensors have x along a and y in the plane of a and b, and a Born tensor is that of the atom at its site's listed position, with a row for each direction of the field. An element's sites are numbered in the structure's order.", "The listed frequencies are harmonic, at Γ and transverse, with each degenerate set given once. Stability away from Γ wasn't calculated.", "The remaining notes are on the crystal's structure and ground state.", "Without spin–orbit coupling, the gap in r²SCAN+rVV10 of a compound of Pb, Bi or Po can be far wider than the real one, as it is in PbTe and Bi₂Te₃.", "With spin–orbit coupling a gap in r²SCAN+rVV10 is usually too narrow, so it needn't be nearer the real one than the gap without."], "caution": "Some of these results are doubtful; see the notes after them.", "values": {"static_permittivity": 165, "electronic_permittivity": 24.3, "ionic_permittivity": 141, "refractive_index": 4.93, "principal_refractive_indices": [4.154, 5.274, 5.274], "birefringence": 1.12, "reflectance_below_the_gap": 0.439, "electronic_polarisability_Å3_per_formula_unit": 81.7, "static_permittivity_tensor": [[236, 0, 0], [0, 236, 0], [0, 0, 23.8]], "electronic_permittivity_tensor": [[27.8, 0, 0], [0, 27.8, 0], [0, 0, 17.3]], "born_charges_e": [{"site": "Bi1", "mean": 6.1, "tensor": [[7.59, 0, 0], [0, 7.59, 0], [0, 0, 3.13]]}, {"site": "Bi2", "mean": 5.42, "tensor": [[6.49, 0, 0], [0, 6.49, 0], [0, 0, 3.28]]}, {"site": "Ge", "mean": 6.06, "tensor": [[7.64, 0, 0], [0, 7.64, 0], [0, 0, 2.9]]}, {"site": "Te1", "mean": -3.61, "tensor": [[-4.82, 0, 0], [0, -4.82, 0], [0, 0, -1.2]]}, {"site": "Te2", "mean": -2.51, "tensor": [[-3.3, 0, 0], [0, -3.3, 0], [0, 0, -0.93]]}, {"site": "Te3", "mean": -5.49, "tensor": [[-6.54, 0, 0], [0, -6.54, 0], [0, 0, -3.4]]}, {"site": "S", "mean": -5.89, "tensor": [[-6.5, 0, 0], [0, -6.5, 0], [0, 0, -4.66]]}], "infrared_active_frequencies_cm-1": [13, 22, 46, 61, 83, 87, 113, 139, 147, 156, 163, 214], "permittivity_that_each_adds": [9.37, 0.0, 117, 3.06, 7.57, 0.41, 0.0, 1.15, 0.01, 0.07, 1.96, 0.53], "other_optical_frequencies_cm-1": [29, 35, 43, 59, 98, 106, 111, 119, 152, 156], "highest_polar_longitudinal_frequency_cm-1": 225}, "structure": {"cell": {"a": 4.302, "c": 24.113}, "sites": [["Bi", "2d", "1/3", "2/3", 0.1562], ["Bi", "2d", "1/3", "2/3", 0.4291], ["Ge", "1a", 0, 0, 0], ["Te", "2c", 0, 0, 0.229], ["Te", "2d", "1/3", "2/3", 0.6437], ["Te", "2d", "1/3", "2/3", 0.9312], ["S", "1b", 0, 0, 0.5]], "relaxed_in": "r²SCAN+rVV10", "starting_structure": "a calculated one, made by putting other elements into a structure from the Materials Project or the Crystallography Open Database and relaxing it with the learned potential PET-OMat"}, "ground_state": {"method": "r²SCAN+rVV10", "program": "dft", "energy_above_hull_meV_per_atom": 18, "magnetic_order": "none"}, "notes_on_the_results": {"notes": ["The least direct gap is only 0.60 eV in r²SCAN+rVV10, whose gaps are usually too narrow, and spin–orbit coupling is left out, so the electronic permittivity and the figures that follow from it may be far off.", "Of the 141 that the ions add to the mean permittivity, 117 comes from the vibration at 46 cm⁻¹ (kinetic energy 55% Te, 27% Bi and 18% Ge). The lowest vibration that adds 0.1 or more is at 13 cm⁻¹ (61% Bi and 32% Te), and adds 9.37. The polar vibrations' mean frequency, weighted by what each adds and taken over inverse squares, is 36 cm⁻¹.", "The lowest optical vibration's kinetic energy is 61% Bi and 32% Te, and the highest one's 92% S.", "The lowest frequency is too near zero to tell whether the crystal would distort, since for such a vibration a real one under 20 cm⁻¹ can't be told from an imaginary one.", "Spin–orbit coupling closes the gap in r²SCAN+rVV10, so these values, which leave it out, may be far off.", "The structure's symmetry forbids piezoelectricity."]}, "run_times": {"this_property": ["r²SCAN+rVV10 finite-difference Γ-point phonons with their ground state, 2 runs (12 atoms): 2.6 min (144 k-points) and 7.9 min (450 k-points) on 16 vCPUs (Intel Xeon).", "r²SCAN DFPT permittivity and Born charges with their ground state (12 atoms, 144 k-points, 288-point k-mesh for the density and further k-points of its own for the field's response): 79 s on 16 vCPUs (AMD EPYC).", "Together these used 3.2 vCPU-hours."]}}